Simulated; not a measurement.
{"formula": "C12H16N2O4Se", "space_group": "C2", "property": "orbital make-up of the electronic states", "method": {"name": "r²SCAN+rVV10, with Löwdin's projections of the states", "program": "our DFT code", "known_error": "In our tests on 61 crystals, our DFT code and VASP agreed within 0.05 eV on a centre and 1 point on a share nine times in ten, but another choice of orbitals often changes a share by 10 to 60% of itself, and typically moves a centre by 0.1 eV, or by 0.3 for an early metal's d and 0.7 for a metal's p."}, "notes": ["Our DFT code projects the states on free atoms' orbitals, made orthogonal by Löwdin's method, and our own script averages over energy, so counts and shares are approximate.", "A shell's centre is the mean energy of the middle 80% of its filled states, over all its element's atoms, and its marks are the means around their 10% and 90% points. Its count includes its share of the bonds, so a formally empty shell has one too.", "What a shell has below the lowest energy that is counted, as in the 2s bands of N, O and F, is left out, so its count can be short.", "Energies are from the valence-band top, and states are counted down to −12 eV. A shell may have gaps between its marks, so its centre is a mean and needn't be a level. Weight in a distant band can pull a mark far out, and the centre too.", "The shares of the highest filled and the lowest empty state are means over any states that are degenerate with them. Those within 0.3 eV can differ, since a flatter band nearby can outweigh that state.", "The rest of the states lies in shells that aren't named, such as most elements' outer s, or in no orbital, as between the atoms.", "These states are calculated without spin–orbit coupling, which would split Se 4p.", "The remaining notes are on the crystal's structure and ground state.", "In a crystal of molecules, the gap in r²SCAN+rVV10 was typically 35 to 45% narrower than by G₀W₀ in our tests."], "structure": {"cell": {"a": 29.053, "b": 6.192, "c": 7.432, "beta": 94.33}, "sites": [["C", "4c", 0.0295, 0, 0.302], ["C", "4c", 0.0508, 0.1832, 0.2392], ["C", "4c", 0.0551, 0.5916, 0.8368], ["C", "4c", 0.056, 0.8328, 0.3803], ["C", "4c", 0.0751, 0.4091, 0.7658], ["C", "4c", 0.0828, 0.7624, 0.9014], ["C", "4c", 0.0987, 0.2007, 0.2548], ["C", "4c", 0.1038, 0.8482, 0.3964], ["C", "4c", 0.1228, 0.3957, 0.7615], ["C", "4c", 0.1247, 0.0327, 0.3336], ["C", "4c", 0.1305, 0.752, 0.8954], ["C", "4c", 0.1498, 0.5678, 0.8265], ["H", "4c", 0.0078, 0.9861, 0.7096], ["H", "4c", 0.018, 0.6026, 0.8407], ["H", "4c", 0.0304, 0.3129, 0.1759], ["H", "4c", 0.0396, 0.6893, 0.4296], ["H", "4c", 0.0538, 0.2767, 0.7128], ["H", "4c", 0.0674, 0.9044, 0.9576], ["H", "4c", 0.1158, 0.3425, 0.2053], ["H", "4c", 0.1251, 0.7189, 0.4562], ["H", "4c", 0.1393, 0.2537, 0.7099], ["H", "4c", 0.1525, 0.8844, 0.9425], ["H", "4c", 0.1875, 0.0476, 0.4876], ["H", "4c", 0.1869, 0.1811, 0.2861], ["H", "4c", 0.1902, 0.9155, 0.2879], ["H", "4c", 0.209, 0.5254, 0.6911], ["H", "4c", 0.2125, 0.4284, 0.9055], ["H", "4c", 0.2163, 0.6889, 0.8691], ["O", "4c", 0.2062, 0.0356, 0.7003], ["O", "4c", 0.213, 0.5268, 0.4665], ["O", "4c", 0.2194, 0.3327, 0.148], ["O", "4c", 0.2202, 0.7646, 0.1669], ["N", "4c", 0.1743, 0.0468, 0.3509], ["N", "4c", 0.1996, 0.5515, 0.8217], ["Se", "4c", 0.2369, 0.5419, 0.2743]], "relaxed_in": "r²SCAN+rVV10", "starting_structure": "a measured one from the Crystallography Open Database"}, "values": {"filled_shells": {"C 2p": {"electrons_per_atom": 2.9, "centre_eV": -4.11, "lower_mark_eV": -8.9, "upper_mark_eV": -0.5}, "H 1s": {"electrons_per_atom": 0.6, "centre_eV": -5.73, "lower_mark_eV": -9.1, "upper_mark_eV": -2.7}, "O 2p": {"electrons_per_atom": 4.9, "centre_eV": -1.86, "lower_mark_eV": -5.7, "upper_mark_eV": -0.3}, "N 2p": {"electrons_per_atom": 4.0, "centre_eV": -6.75, "lower_mark_eV": -8.9, "upper_mark_eV": -3.0}, "Se 4p": {"electrons_per_atom": 1.4, "centre_eV": -4.84, "lower_mark_eV": -6.0, "upper_mark_eV": -3.7}}, "shares_within_0.3_eV_of_the_valence_band_top_percent": {"O 2p": 58, "C 2p": 36, "N 2p": 4, "the rest": 1}, "shares_within_0.3_eV_of_the_conduction_band_bottom_percent": {"C 2p": 88, "H 1s": 2, "the rest": 9}, "shares_of_the_highest_filled_state_percent": {"C 2p": 57, "O 2p": 36, "N 2p": 6, "H 1s": 1, "the rest": 1}, "shares_of_the_lowest_empty_state_percent": {"C 2p": 88, "H 1s": 2, "the rest": 10}}, "ground_state": {"method": "r²SCAN+rVV10", "program": "our DFT code", "energy_above_hull_meV_per_atom": 235, "magnetic_order": "none"}, "run_times": {"this_property": ["Our DFT code, r²SCAN+rVV10 single point with density of states (70 atoms, 4×4×4 k-mesh, 648-point k-mesh for the density of states): 5.5 min on 16 vCPUs (AMD EPYC)."]}}